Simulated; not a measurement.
{"formula": "Zn2BeO3", "space_group": "Imm2", "property": "surface energy and band edges", "of": {"face": "(1 3 2)", "terminations": ["O, with Zn2BeO at 0.20 Å beneath it as cut", "O, with Zn2BeO at 0.15 Å beneath it as cut"]}, "method": {"name": "r²SCAN on a slab", "program": "dft"}, "notes": ["The cut breaks 10.3 Zn–O (1.96 to 1.97 Å) and 5.1 Be–O (1.63 to 1.74 Å) bonds per nm², for the two new faces together.", "The slab's two sides differ, so its energy and stress are their means, and any pair of numbers is in the order of the terminations.", "The slab is bare and stoichiometric. A learned potential (PET-OMat) chose its cut.", "The remaining notes are on the crystal's structure and ground state.", "The gap of an oxide of Zn, Cd, In or tetravalent Sn in r²SCAN is often half the real one."], "caution": "Some of these results are doubtful; see the notes after them.", "values": {"mean_surface_energy_J_per_m2": null, "ionisation_energy_eV": null, "electron_affinity_eV": null}, "structure": {"cell": {"a": 2.985, "b": 9.104, "c": 4.371}, "sites": [["Zn", "4d", 0, 0.3382, 0], ["Be", "2a", 0, 0, 0.0028], ["O", "2b", 0, 0.5, 0.298], ["O", "4d", 0, 0.1483, 0.2114]], "relaxed_in": "r²SCAN", "starting_structure": "a calculated one from the Alexandria database", "slab": {"atoms": 66, "thickness_A": 16.8, "surface_cell": {"a": 5.27, "b": 7.4, "gamma": 89.1}}}, "ground_state": {"method": "r²SCAN", "program": "dft", "energy_above_hull_meV_per_atom": 64, "magnetic_order": "none"}, "notes_on_the_results": {"notes": ["As cut, the slab has an electric field inside, from a polar cut or from charge that passes between its sides, and it wasn't relaxed. Another termination of this face needn't have one. Such a field tilts a slab's levels, and makes its energy depend on its thickness. So its figures are unreliable, and none is given as a value."], "on_the_method": {"known_error": "None applies, since it gives no value."}}, "run_times": {"this_property": ["The learned potential PET-OMat, first guess at the structure, which DFT may not use (6 atoms): 10 s on 4 vCPUs (Intel Xeon).", "The learned potential PET-OMat, screening and relaxations of candidate slabs, 4 runs (at most 128 atoms): from 27 s (1 face) to 5.8 min (14 faces) on 16 vCPUs, summing to 10 min.", "r²SCAN relaxation in a fixed cell (42 atoms, 8 k-points, cell with vacuum, 4 steps): 70 s on 4 vCPUs (Intel Xeon Platinum 8259CL).", "r²SCAN single point, 3 runs: from 9 s (6 atoms, 192 k-points) to 76 s (42 atoms, 15 k-points, cell with vacuum) on 4 vCPUs (Intel Xeon), summing to 98 s.", "r²SCAN relaxation in a fixed cell, 4 runs (cell with vacuum): from 13 s (30 atoms, 24 k-points, 4 steps) to 34 s (84 atoms, 8 k-points, 6 steps) on 16 vCPUs (AMD EPYC), summing to 96 s.", "r²SCAN relaxation in a fixed cell (18 atoms, 24 k-points, cell with vacuum, 3 steps): 18 s on 4 vCPUs (AMD EPYC).", "r²SCAN single point, 4 runs (cell with vacuum): from 19 s (60 atoms, 15 k-points) to 37 s (84 atoms, 15 k-points) on 16 vCPUs (AMD EPYC), summing to 1.7 min.", "r²SCAN single point, 7 runs: from 8 s (6 atoms, 210 k-points) to 36 s (30 atoms, 35 k-points, cell with vacuum) on 4 vCPUs (AMD EPYC), summing to 2.1 min.", "r²SCAN single point with band energies, 3 runs (cell with vacuum): from 20 s (30 atoms, 35 k-points, bands at 51 k-points) to 54 s (84 atoms, 15 k-points, bands at 21 k-points) on 16 vCPUs (AMD EPYC), summing to 2.0 min.", "r²SCAN single point with band energies, 2 runs (6 atoms, bands at 1 k-point): 4 s (144 k-points) and 5 s (135 k-points) on 4 vCPUs (AMD EPYC).", "HSE06 single point (6 atoms, 144 k-points): 6 s on 16 vCPUs (AMD EPYC).", "HSE06 single point, 3 runs (cell with vacuum): from 13 s (18 atoms, 15 k-points) to 74 s (60 atoms, 6 k-points) on 16 vCPUs (AMD EPYC), summing to 2.1 min.", "Together these used 5.1 vCPU-hours.", "These runs were for 4 cuts of its faces together."]}}